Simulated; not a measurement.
{"subject": "Diffusion of one Al adatom at a close-packed step of Pd(100)", "series": ["Adatoms at a close-packed step of Pd(100), in which the adatom changes", "Al adatoms at a close-packed step of metals' fcc (100) faces, in which the substrate's metal changes"], "substrate": "The cell has Pd₈₀ and one adatom, in 10.96 × 12.56 Å at 84°, and is 23.5 Å high. It was cut from the fcc crystal (a = 3.875 Å in PBEsol), with close-packed rows along x, and its lowest 40 atoms are held. The slab is the vicinal (9 1 1) face, whose straight steps have no kinks and lie only four or five rows apart. The clean slab was relaxed in each semilocal method, also from one random shake, which found nothing lower by over 0.02 eV. No other reconstruction was tried, whatever the real face does.", "method": {"PBEsol": "Plane-wave PAW in the DFT code, with a cutoff of 420 eV (the middle of a smooth one), 3 × 3 k-points centred on Γ, Gaussian smearing of 0.15 eV extrapolated to zero, and a dipole correction. Sites and saddles were run without spin, unless a test of each found a lower magnetic state. Each site and saddle is converged to 0.03 eV/Å on DFT's own forces, and each saddle's DFT curvature along its path is negative or nearly zero, unless a doubt says otherwise. Forces had an SCF tolerance of 1e-6 eV an atom, which is looser than the default. Each energy had the default, and the program's search for lower electronic states. In a magnetic slab that search keeps the order of the slab's moments.", "r²SCAN+rVV10": "Converged in the same way at its own lattice constant (+0.4%), with a cutoff of 450 eV. Its points began at PBEsol's, and it had no search of its own for other sites or paths.", "RPBE": "Converged in the same way at its own lattice constant (+2.7%), with a cutoff of 420 eV. Its points began at PBEsol's, and it had no search of its own for other sites or paths.", "search": "The learned potential PET-MAD-S v1.6.0, corrected to this case's 24 PBEsol points, proposed the structures. From 18 unlike places it found 4 sites and traced 6 paths between sites, and 1 exchange with one surface atom, of which DFT followed the lowest if it came within about 0.6 eV of the hops. Every energy here is DFT's, but which sites a saddle joins, and the stability of each point in other directions, rest on that corrected potential.", "left_out": "The energies have no zero-point or thermal part, and no spin–orbit coupling. The cell is neutral, and the surface has no defects but those named."}, "known_errors": ["Against 5 measured barriers along steps, r²SCAN+rVV10's median error is 35% (0.27 eV), and against 10 measured Ehrlich–Schwoebel barriers it is 0.15 eV (120% of their mean size), with 0.68 eV the worst. PBEsol's are 39% and 136%, and RPBE's 30% and 98%. Always guessing the median measured value would err by 18% and 0.05 eV (44%), so both miss our marks. It was noticed afterwards that one measured descent probably counts from a trap at the step's brink. Counted so, r²SCAN+rVV10's median error falls to 0.10 eV (85%), which still misses. Real steps have kinks, at which descent can be easier. On flat faces, mostly of metals, r²SCAN+rVV10's barriers have a median error of 26% against 87 measurements, which misses our mark of 20%.", "Against 26 measured adsorption energies of metal atoms, nearly all on metals, r²SCAN+rVV10's median error is 26% (0.53 eV; always guessing the measured median gives 15%), and it binds too strongly in 21. That misses our mark of 10%.", "A harder search from other starts, begun on another potential, was made for 7 random cases of this sort (1 slower one had not ended, and may do worse). It changed none of 27 barriers by over 0.03 eV, and 1 more had a value in only one of the searches. Rearranged structures are only met by chance, and it met one over 0.1 eV below the usual search's lowest in none of those cases.", "In 4 random cases at steps, one more layer with a finer k-mesh and more vacuum changed barriers by a mean of 0.02 eV (4% of their mean size) and at most 0.05 eV, and adsorption energies by a mean of 0.01 eV (1% or less of their mean size) and at most 0.01 eV. It changed one case's Ehrlich–Schwoebel barriers by more, from +0.09 to -0.06 eV by a hop, and from -0.07 to -0.16 by exchange. Wider terraces weren't tried. "], "meanings": "An adsorption energy is from the clean slab and the free atom, and is negative where the atom binds. The terrace's hop runs along the step, between the first and second rows behind the edge's own. A barrier for descending counts from the lowest site at the brink, or from the terrace's if the brink has none. An Ehrlich–Schwoebel barrier is the descent's saddle less that of the terrace's hop. In an exchange the adatom takes the place of an atom of the edge, and pushes it out to the step's foot. Exchange on the terrace and along the foot isn't covered, though on some (100) faces it is the terrace's easier move.", "doubts": ["Some of these results are doubtful; see the notes after them."], "energies_eV": {"barrier for hopping on the terrace": {"PBEsol": 1.179, "r²SCAN+rVV10": 1.191, "RPBE": 1.121}, "barrier for hopping along the step's foot": {"PBEsol": 0.702, "r²SCAN+rVV10": 0.711, "RPBE": 0.672}, "barrier for descending by a hop": {"PBEsol": 1.333, "r²SCAN+rVV10": 1.354, "RPBE": 1.237}, "Ehrlich–Schwoebel barrier, by a hop": {"PBEsol": 0.273, "r²SCAN+rVV10": 0.301, "RPBE": 0.21}, "barrier for descending by exchange": {"PBEsol": 0.343, "r²SCAN+rVV10": 0.321, "RPBE": 0.167}, "Ehrlich–Schwoebel barrier, by exchange": {"PBEsol": -0.717, "r²SCAN+rVV10": -0.732, "RPBE": -0.86}, "energy at the step's foot, from the terrace": {"PBEsol": -0.428, "r²SCAN+rVV10": -0.367, "RPBE": -0.334}, "adsorption energy at the step's foot": {"PBEsol": -6.174, "r²SCAN+rVV10": -6.056, "RPBE": -5.199}}, "agreement_between_methods": ["The barrier for hopping along the step's foot spans 0.039 eV among these 3 methods, or 6% of their mean size.", "The adsorption energy at the step's foot spans 0.975 eV among these 3 methods, or 17% of their mean size.", "Of descent by a hop and descent by exchange, descent by exchange is lower in PBEsol, r²SCAN+rVV10 and RPBE.", "They agree on the sign of each energy that more than one of them gives."], "rates_per_second": {"about": "At 25, 100, 250 and 400 °C, for crossing one copy of that saddle from the site that its barrier counts from, by transition-state theory with no tunnelling or recrossing. Every method takes PBEsol's prefactors, which treat the adatom alone, on a held slab, as a quantum harmonic oscillator. The prefactors haven't been checked against measurements, and an error of 0.1 eV in a barrier changes a rate 49-fold at 25 °C and 5.6-fold at 400 °C.", "hopping on the terrace": {"prefactor": "9.3e12, 9.0e12, 8.8e12, 8.7e12 (from vibrations of 7.7, 8.4 and 8.5 THz at the site, and 7.1 and 9.0 THz across the saddle)", "PBEsol": "1.1e-7, 1.1e-3, 3.9e1, 1.3e4", "r²SCAN+rVV10": "6.9e-8, 7.4e-4, 3.0e1, 1.1e4", "RPBE": "1.0e-6, 6.5e-3, 1.4e2, 3.5e4", "fastest_over_slowest": "15, 8.8, 4.7, 3.3"}, "hopping along the step's foot": {"prefactor": "8.0e12, 7.8e12, 7.7e12, 7.6e12 (from vibrations of 7.1, 7.3 and 8.5 THz at the site, and 6.0 and 9.6 THz across the saddle)", "PBEsol": "1.1e1, 2.6e3, 1.3e6, 4.2e7", "r²SCAN+rVV10": "7.6e0, 1.9e3, 1.1e6, 3.6e7", "RPBE": "3.5e1, 6.6e3, 2.6e6, 7.1e7", "fastest_over_slowest": "4.6, 3.4, 2.4, 2"}, "descending by a hop": {"prefactor": "9.6e12, 9.3e12, 9.1e12, 9.0e12 (from vibrations of 7.7, 8.2 and 8.4 THz at the site, and 6.7 and 9.0 THz across the saddle)", "PBEsol": "2.8e-10, 9.2e-6, 1.3e0, 9.4e2", "r²SCAN+rVV10": "1.2e-10, 4.8e-6, 8.2e-1, 6.6e2", "RPBE": "1.2e-8, 1.8e-4, 1.1e1, 4.9e3", "fastest_over_slowest": "95, 38, 13, 7.5"}, "descending by exchange": {"prefactor": "9.3e12, 9.0e12, 8.8e12, 8.7e12 (assumed to be that for hopping on the terrace, so these rates may be tenfold off or more)", "note": "The barrier is under 3 kT from 400 °C in RPBE. The motion is then no longer by separate hops, and the rate is only a scale.", "PBEsol": "1.5e7, 2.1e8, 4.4e9, 2.4e10", "r²SCAN+rVV10": "3.5e7, 4.2e8, 7.1e9, 3.5e10", "RPBE": "1.4e10, 5.0e10, 2.2e11, 4.9e11", "fastest_over_slowest": "9.4e2, 2.4e2, 50, 21"}}, "sites_and_saddles_in_PBEsol": {"terrace site": {"nearest_neighbours_A": "4 Pd at 2.37", "distance_beyond_the_edge's_row_A": -4.03, "height_over_the_edge's_row_A": 1.35, "most_displaced_atom_of_the_slab": "Pd, by 0.13 Å", "adatom's_Bader_charge_e": 1.53, "adatom's_Hirshfeld_moment_muB": 0.0, "change_in_the_work_function_eV": -0.18, "atoms_around_the_adatom_A": "Al 0.00 0.00 0.00; Pd -1.45 -1.24 -1.41; Pd 1.45 -1.24 -1.41; Pd 1.44 1.59 -1.00; Pd -1.44 1.60 -1.00; Pd 0.00 0.46 -3.08; Pd -2.73 0.47 -3.14; Pd 0.00 -2.23 -3.54; Pd 2.74 0.47 -3.14"}, "saddle on the terrace": {"energy_over_the_terrace_site_eV": 1.179, "nearest_neighbours_A": "2 Pd at 2.30", "distance_beyond_the_edge's_row_A": -4.03, "height_over_the_edge's_row_A": 1.86, "most_displaced_atom_of_the_slab": "Pd, by 0.10 Å", "adatom's_Bader_charge_e": 1.14, "adatom's_Hirshfeld_moment_muB": 0.0, "change_in_the_work_function_eV": -0.29, "adatom's_rough_share_of_the_motion_along_the_path": 0.94, "atoms_around_the_adatom_A": "Al 0.00 0.00 0.00; Pd 0.00 1.71 -1.55; Pd 0.00 -1.19 -1.97; Pd -2.73 -1.08 -1.93; Pd 2.73 1.59 -1.54; Pd 2.74 -1.09 -1.93; Pd -2.73 1.60 -1.54; Pd -1.37 0.54 -3.64; Pd 1.37 0.54 -3.64"}, "site at the brink": {"energy_over_the_terrace_site_eV": 0.119, "nearest_neighbours_A": "2 Pd at 2.37, 2 Pd at 2.38", "distance_beyond_the_edge's_row_A": -1.32, "height_over_the_edge's_row_A": 1.34, "most_displaced_atom_of_the_slab": "Pd, by 0.13 Å", "adatom's_Bader_charge_e": 1.51, "adatom's_Hirshfeld_moment_muB": 0.0, "change_in_the_work_function_eV": -0.18, "atoms_around_the_adatom_A": "Al 0.00 0.00 0.00; Pd -1.44 -1.24 -1.42; Pd 1.45 -1.24 -1.42; Pd -1.43 1.58 -1.05; Pd 1.44 1.58 -1.05; Pd 0.00 0.49 -3.09; Pd 0.00 -2.22 -3.54"}, "saddle of the descent by a hop": {"energy_over_the_terrace_site_eV": 1.452, "nearest_neighbours_A": "2 Pd at 2.31", "distance_beyond_the_edge's_row_A": 0.59, "height_over_the_edge's_row_A": 1.77, "most_displaced_atom_of_the_slab": "Pd, by 0.09 Å", "adatom's_Bader_charge_e": 1.09, "adatom's_Hirshfeld_moment_muB": 0.0, "change_in_the_work_function_eV": -0.35, "adatom's_rough_share_of_the_motion_along_the_path": 0.99, "atoms_around_the_adatom_A": "Al 0.00 0.00 0.00; Pd -1.44 -0.31 -1.78; Pd 1.44 -0.30 -1.78; Pd 0.00 1.47 -3.31; Pd -1.37 -2.98 -2.19; Pd 1.37 -2.98 -2.19; Pd 0.00 -1.30 -3.86"}, "saddle of the descent by exchange": {"energy_over_the_terrace_site_eV": 0.462, "nearest_neighbours_A": "2 Pd at 2.30, 1 Pd at 2.37, 1 Pd at 2.49, 1 Pd at 2.53", "distance_beyond_the_edge's_row_A": -1.05, "height_over_the_edge's_row_A": 0.69, "most_displaced_atom_of_the_slab": "Pd, by 1.01 Å, with its neighbours 1 Al at 2.30, 1 Pd at 2.58, 1 Pd at 2.65, 1 Pd at 2.74 Å", "adatom's_Bader_charge_e": 1.74, "adatom's_Hirshfeld_moment_muB": 0.0, "change_in_the_work_function_eV": -0.08, "adatom's_rough_share_of_the_motion_along_the_path": 0.47, "atoms_around_the_adatom_A": "Al 0.00 0.00 0.00; Pd -1.11 -1.84 -0.81; Pd -1.07 2.04 -0.06; Pd 1.93 1.29 -0.43; Pd 1.79 -1.53 -0.80; Pd 0.43 0.15 -2.48; Pd -2.22 0.15 -2.43; Pd 0.46 2.89 -2.05; Pd -3.64 1.20 -0.49; Pd 0.42 -2.58 -2.94; Pd 3.18 0.16 -2.55; Pd -3.75 -1.50 -0.87"}, "site at the step's foot": {"energy_over_the_terrace_site_eV": -0.428, "nearest_neighbours_A": "2 Pd at 2.40, 2 Pd at 2.46, 1 Pd at 2.60", "distance_beyond_the_edge's_row_A": 2.72, "height_over_the_edge's_row_A": -0.37, "most_displaced_atom_of_the_slab": "Pd, by 0.16 Å", "adatom's_Bader_charge_e": 1.56, "adatom's_Hirshfeld_moment_muB": 0.0, "change_in_the_work_function_eV": -0.1, "atoms_around_the_adatom_A": "Al 0.00 0.00 0.00; Pd 1.46 -1.01 -1.62; Pd -1.46 -1.01 -1.62; Pd -1.40 1.70 -1.11; Pd 1.39 1.71 -1.10; Pd 0.00 -2.60 0.01; Pd 0.00 0.62 -3.28; Pd -2.76 -2.76 -0.03; Pd 2.76 -2.76 -0.03"}, "saddle along the step's foot": {"energy_over_the_terrace_site_eV": 0.274, "nearest_neighbours_A": "1 Pd at 2.30, 1 Pd at 2.52, 1 Pd at 2.55, 1 Pd at 2.58", "distance_beyond_the_edge's_row_A": 2.3, "height_over_the_edge's_row_A": 0.12, "most_displaced_atom_of_the_slab": "Pd, by 0.27 Å", "adatom's_Bader_charge_e": 1.35, "adatom's_Hirshfeld_moment_muB": 0.0, "change_in_the_work_function_eV": -0.11, "adatom's_rough_share_of_the_motion_along_the_path": 0.92, "atoms_around_the_adatom_A": "Al 0.00 0.00 0.00; Pd -0.04 -0.55 -2.23; Pd -0.03 2.07 -1.44; Pd 1.34 -2.13 -0.41; Pd -1.39 -2.13 -0.41; Pd 2.71 -0.45 -1.97; Pd -2.79 -0.46 -1.97; Pd 2.70 2.19 -1.59; Pd -2.77 2.19 -1.60; Pd -0.03 -3.26 -2.50; Pd 1.35 1.12 -3.74; Pd -1.42 1.12 -3.74"}}, "clean_surface": {"work_function_eV": {"PBEsol": 5.15, "r²SCAN+rVV10": 5.07, "RPBE": 4.82}, "largest_Hirshfeld_moment_of_an_atom_muB": {"PBEsol": 0.0, "r²SCAN+rVV10": 0.48, "RPBE": 0.33}}, "free_atom": {"moment_muB": {"PBEsol": 1.0, "r²SCAN+rVV10": 1.0, "RPBE": 1.0}}, "notes_on_the_results": {"doubts": ["The clean slab is magnetic in r²SCAN+rVV10 (up to 0.48 μB on an atom) and RPBE (up to 0.33 μB on an atom), but not in PBEsol. That magnetism may be an error of the functional, which its values then carry."]}, "run_times": ["r²SCAN+rVV10 relaxation of a bulk metal in the DFT code (1 atoms): 9 s on 8 vCPUs (AMD EPYC).", "r²SCAN+rVV10 relaxation of a clean slab (80 atoms): 90 s on one H100.", "PBEsol relaxation of a bulk metal in the DFT code (1 atoms): 7 s on 8 vCPUs (AMD EPYC).", "PBEsol relaxation of a clean slab, 2 runs (80 atoms): 15 to 28 s each on one H100.", "search for sites and paths on the learned potential PET-MAD-S v1.6.0 (81 atoms): 318 s on 8 vCPUs (Intel Xeon).", "PBEsol single points that steer the search in the DFT code, 3 runs (81 atoms): 16 to 31 s each on one H100.", "search for sites and paths on the learned potential PET-MAD-S v1.6.0, corrected to the DFT points so far, 2 runs (81 atoms): 344 to 405 s each on 8 vCPUs (Intel Xeon).", "PBEsol points that settle a minimum, and its search for lower states, in the DFT code, 3 runs (81 atoms): 36 to 46 s each on one H100.", "PBEsol points that settle a saddle, and its search for lower states, in the DFT code, 4 runs (81 atoms): 35 to 71 s each on one H100.", "PBEsol single point of a clean slab, with the search for lower states, in the DFT code (80 atoms): 31 s on one H100.", "PBEsol states of a free atom in the DFT code (1 atoms): 65 s on 8 vCPUs (AMD EPYC).", "PBEsol single points for the adatom's vibrations in the DFT code, 6 runs (81 atoms): 20 to 34 s each on one H100.", "r²SCAN+rVV10 single point of a clean slab, with the search for lower states, in the DFT code (80 atoms): 29 s on one H100.", "r²SCAN+rVV10 states of a free atom in the DFT code (1 atoms): 222 s on 8 vCPUs (AMD EPYC).", "r²SCAN+rVV10 points that settle a minimum, and its search for lower states, in the DFT code, 3 runs (81 atoms): 35 to 43 s each on one H100.", "r²SCAN+rVV10 points that settle a saddle, and its search for lower states, in the DFT code, 4 runs (81 atoms): 45 to 73 s each on one H100.", "RPBE relaxation of a bulk metal in the DFT code (1 atoms): 12 s on 8 vCPUs (AMD EPYC).", "RPBE relaxation of a clean slab, 2 runs (80 atoms): 16 to 27 s each on one H100.", "RPBE single point of a clean slab, with the search for lower states, in the DFT code (80 atoms): 23 s on one H100.", "RPBE states of a free atom in the DFT code (1 atoms): 41 s on 8 vCPUs (AMD EPYC).", "RPBE points that settle a minimum, and its search for lower states, in the DFT code, 3 runs (81 atoms): 33 to 48 s each on one H100.", "RPBE points that settle a saddle, and its search for lower states, in the DFT code, 4 runs (81 atoms): 39 to 50 s each on one H100."]}